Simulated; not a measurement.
{"formula": "CaLaMg4Pt2", "space_group": "Amm2", "property": "plasma frequency and Fermi velocity", "method": {"name": "r²SCAN", "program": "The DFT code and BoltzTraP2 26.3.1", "known_error": "In our tests on 28 metals, its plasma frequencies missed the measured ones by 13% in the median and were mostly too high, most of all in the magnets Fe and FeSn, at 1.7 and 2.6 times the measured."}, "notes": ["BoltzTraP2 interpolated the bands from 535 irreducible k-points. The sums over the Fermi surface are at 300 K, without spin–orbit coupling. The plasma frequency is Drude's, unscreened. All electrons are taken to have one mean free path λ, which isn't calculated. Correlations that make electrons heavier are left out."], "values": {"plasma_frequency_eV": 3.16, "rms_fermi_velocity_1e5_m_per_s": 3.9, "resistivity_times_mean_free_path_1e-16_ohm_m2": 21.3, "lowest_plasma_frequency_eV": 2.21, "highest_plasma_frequency_eV": 3.76, "resistivity_times_mean_free_path_along_best_axis_1e-16_ohm_m2": 16.0, "resistivity_times_mean_free_path_along_worst_axis_1e-16_ohm_m2": 36.9}, "structure": {"cell": {"a": 8.276, "b": 4.255, "c": 10.486}, "sites": [["Ca", "2a", 0, 0, 0], ["La", "2b", 0.5, 0, 0.1166], ["Mg", "4c", 0.1871, 0, 0.716], ["Mg", "4c", 0.3007, 0, 0.4003], ["Pt", "2a", 0, 0, 0.2857], ["Pt", "2b", 0.5, 0, 0.8287]], "relaxed_in": "r²SCAN", "starting_structure": "a calculated one from the Open Quantum Materials Database"}, "ground_state": {"method": "r²SCAN", "program": "dft", "energy_above_hull_meV_per_atom": 7, "magnetic_order": "none"}, "notes_on_the_results": {"notes": ["The plasma frequency is 3.76 eV along b, 3.31 along a and 2.21 along c, with a root mean square of 3.16. On their own k-mesh, these sums have 0.58 states per eV and atom at the Fermi level.", "The resistivity times λ is 16.0 × 10⁻¹⁶ Ω m² along b, 19.6 along a and 36.9 along c, with a harmonic mean of 21.3."]}, "run_times": {"this_property": ["r²SCAN single point with band energies (8 atoms, 240 k-points, bands at 88 k-points): 36 s on 4 vCPUs (AMD EPYC).", "r²SCAN single point with band energies, 4 runs (8 atoms, 240 k-points): from 16 s (bands at 204 k-points) to 29 s (bands at 535 k-points) on 16 vCPUs (AMD EPYC), summing to 92 s.", "BoltzTraP2, band interpolation and Boltzmann transport, 3 runs (8 atoms, 5 bands): from 4 s (88 irreducible k-points) to 5 s (204 irreducible k-points) on 4 vCPUs (Intel Xeon), summing to 13 s.", "Together these used 28 vCPU-minutes."]}}